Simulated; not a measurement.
{"formula": "In2AsP", "space_group": "R3m", "property": "Pockels effect", "method": {"name": "r²SCAN perturbation theory for χ⁽²⁾, the Raman tensors and the Born charges, and r²SCAN+rVV10 finite displacements for the vibrations at Γ, in a clamped cell at 0 K and at low optical frequency", "program": "The DFT code, with our own scripts for combining those by Veithen, Gonze and Ghosez's formula", "known_error": "The error of these figures isn't known, since our tests against measurement counted no such run."}, "caution": "Some of these results are doubtful; see the notes after them.", "values": {"largest_r_pm_per_V": null, "largest_n3r_pm_per_V": null, "largest_n3r_over_the_permittivity_along_the_field_pm_per_V": null}, "structure": {"cell": {"a": 4.23, "c": 20.728}, "sites": [["In", "3a", 0, 0, 0], ["In", "3a", 0, 0, 0.4955], ["As", "3a", 0, 0, 0.6224], ["P", "3a", 0, 0, 0.1231]], "relaxed_in": "r²SCAN+rVV10", "starting_structure": "a calculated one from the Alexandria database"}, "ground_state": {"method": "r²SCAN+rVV10", "program": "dft", "energy_above_hull_meV_per_atom": 6, "magnetic_order": "none"}, "notes_on_the_results": {"notes": ["This run failed a check, so its figures are only in these notes, as calculated, and aren't given as values. In r²SCAN+rVV10 the least direct gap is only 0.52 eV, under our limit of 0.7 eV, below which a response of third order depends strongly on the gap, and may not be converged.", "The electrons' response keeps r²SCAN's own gap, which is about 0.5 eV on its k-mesh, though a mesh can miss the band edges. The cell is clamped, as above its acoustic resonances, so the part that a piezoelectric strain adds is left out.", "r in pm/V, with its electrons' and its ions' parts in brackets, and x along a and z along c: r₃₃ = −3.83 (−5.37, +1.54), r₂₂ = +2.45 (+3.66, −1.21), r₅₁ = +1.44 (+2.28, −0.84), r₁₃ = +1.41 (+2.25, −0.83), and symmetry gives the rest.", "The largest coefficient for any polarisation of the light and direction of the field is 3.83 pm/V, for light polarised along c and a field along c. The clamped permittivity along that field is 13.9.", "Of that coefficient, taken as positive, the electrons give +5.37 pm/V and the ions −1.54. The ions' largest parts come from the vibrations at 216 cm⁻¹ (−0.93 pm/V, with its kinetic energy 74% on As and 26% on In) and 309 cm⁻¹ (−0.59 pm/V, with 89% on P).", "The electrons' refractive index n at low frequency is 3.335 for light polarised across c and 3.312 along it. A field E changes the refractive index n by −n³rE/2.", "The product n³r reaches 139 pm/V, for about the same light and field as r.", "The ratio of n³r to the clamped permittivity along the field reaches 10.0 pm/V, for about the same light and field as r.", "The remaining notes are on the crystal's structure and ground state.", "At its size, the gap in r²SCAN+rVV10 is typically 20 to 40% too narrow, by our tests, and can be under half the real one."]}, "run_times": {"this_property": ["r²SCAN DFPT Raman tensors and χ⁽²⁾ with their ground state (4 atoms, 6×6×6 k-mesh, 10×10×10 k-mesh for the density and further k-points of its own for the field's response): 6.0 min on 16 vCPUs (AMD EPYC).", "r²SCAN+rVV10 finite-difference Γ-point phonons with their ground state (4 atoms, 392 k-points): 22 s on 16 vCPUs (AMD EPYC).", "r²SCAN DFPT permittivity and Born charges with their ground state (4 atoms, 392 k-points, further k-points of its own for the field's response): 36 s on 16 vCPUs (AMD EPYC).", "Together these used 1.8 vCPU-hours."]}}